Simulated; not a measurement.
{"material": "ZrGa₂ on diamond(111)", "family": "contacts to diamond", "design": {"semiconductor": "diamond", "face": "(111)", "contact": "ZrGa2", "termination": null}, "name": "ZrGa₂ on diamond(111)", "semiconductor": "diamond", "semiconductor_face": "(111)", "contact": "ZrGa2", "contact_structure": "relaxed from COD 1522709", "contact_space_group": "Cmmm", "spin": "none, so any magnetic order is left out", "terminating_element": null, "segregated_element": null, "method": "Periodic cells of alternating semiconductor and contact, each with two interfaces and its own orientation of the contact, which takes the strain. The learned potential PET-MAD chose each cell's endings and arrangement. Our DFT code then relaxed all but the semiconductor's middle in r²SCAN (PAW, 480 eV). A barrier joins r²SCAN's Fermi level to the bulk's HSE06 band edges through the electrostatic potential in that middle, with spin–orbit coupling in the valence edge. It and the interface energy are means of the cell's two interfaces. The interface energy is against the bulk semiconductor and the strained contact, whose strain energy is the learned potential's, at the chemical potentials given, which are in the middle of any range that is left free, and against the pure element for any added atoms. That with no reservoir has each cell at the potentials that favour it least, of those that the two crystals allow. A relaxation has settled once its forces are under 0.12 eV/Å and the next step promises under 0.03 eV, or once they are under 0.35 eV/Å and two steps have gained under 0.03 eV.", "check_against_measurements": {"summary": "This method failed its comparison with measurements on such contacts. Against published hole barriers of 38 contacts on bare or terminated diamond, it was 0.62 eV off (root mean square), and 0.31 eV too high on average. The difference between two contacts or terminations was 0.66 eV off, which ties with the 0.67 eV of predicting none. Compounds and interface energies are unchecked. That comparison came before terminated faces were made to keep their order, and a rerun of most of those cases was no better. The calculated gap is 5.30 eV, against a measured 5.47 (as quoted by Baumann and Nemanich, Journal of Applied Physics 83, 2072, 1998). So these values are this method's, and aren't known to be a real contact's.", "properties": {}}, "notes": ["with one cell, the barrier is that of the arrangement found, and another search could give a different one", "every interface is clean and at 0 K; the search lets the outer 3 to 4 Å of each crystal mix, which for a reactive metal can take up most or all of the contact, as that may be only 11 Å thick", "the search is short and can miss the lowest arrangement, and the barriers have no image lowering or band bending", "the k-mesh is shifted to leave out the zone's centre, so states at a band's very edge aren't sampled; a negative barrier means that the Fermi level lies in the band, and its size is rough", "VASP supplied the band edges' small steps from the k-mesh to the true extrema, and the spin–orbit shift"], "electron_barrier_eV": 3.98, "hole_barrier_eV": 1.32, "hse06_band_gap_eV": 5.3, "interface_energy_J_per_m2": 3.03, "interface_energy_with_no_reservoir_J_per_m2": 3.49, "values_are": "means over the cells", "cells_without_a_result": 0, "barrier_standard_error_eV": 0.14, "barrier_standard_error_is": "from the 0.14 eV by which such a contact's cells usually scatter", "chemical_potentials_against_the_elements_eV": {"C": 0.0, "Zr": -0.93, "Ga": -0.46}, "cells": [{"contact_face": "(010)", "contact_strains_percent": [5.7, -5.2], "area_angstrom2": 32.9, "formula": "C108Ga20Zr12", "electron_barrier_eV": 3.98, "hole_barrier_eV": 1.32, "interface_energy_J_per_m2": 3.03, "k_mesh": [6, 4, 1], "largest_force_eV_per_angstrom": 0.349, "relaxation_settled": true, "thickest_mixed_layer_angstrom": 0.0, "contact_atoms": 32, "contact_atoms_over_3.6_angstrom_from_the_semiconductors": 24, "structure_from_the_learned_potential": {"lattice_angstrom": [[0.0, 4.361, 0.0], [-7.553, 0.0, 0.0], [-0.612, 0.75, 36.428]], "species": ["Zr", "Zr", "Ga", "Ga", "Ga", "Ga", "Zr", "Zr", "C", "C", "C", "C", "C", "C", "C", "C", "C", "C", "C", "C", "C", "C", "C", "C", "C", "C", "C", "C", "C", "C", "C", "C", "C", "C", "C", "C", "C", "C", "C", "C", "C", "C", "C", "C", "C", "C", "C", "C", "C", "C", "C", "C", "C", "C", "C", "C", "C", "C", "C", "C", "C", "C", "C", "C", "C", "C", "C", "C", "C", "C", "C", "C", "C", "C", "C", "C", "C", "C", "C", "C", "C", "C", "C", "C", "C", "C", "C", "C", "C", "C", "C", "C", "C", "C", "C", "C", "C", "C", "C", "C", "C", "C", "C", "C", "C", "C", "C", "C", "C", "C", "C", "C", "C", "C", "C", "C", "Zr", "Zr", "Ga", "Ga", "Ga", "Ga", "Zr", "Zr", "Ga", "Ga", "Ga", "Ga", "Zr", "Zr", "Ga", "Ga", "Ga", "Ga", "Zr", "Zr", "Ga", "Ga", "Ga", "Ga"], "cartesian_positions_angstrom": [[-1.264, 1.453, -13.063], [-5.041, 1.433, -12.965], [-6.891, 3.626, -12.637], [-3.191, 3.627, -12.638], [-1.264, 3.648, -10.893], [-5.039, 3.607, -10.753], [-7.141, 1.493, -10.35], [-2.938, 1.495, -10.352], [-1.256, 0.728, -8.493], [-2.518, 2.896, -8.473], [0.003, 2.898, -8.466], [-5.034, 2.912, -8.463], [-6.288, 0.718, -8.428], [-3.772, 0.715, -8.43], [-1.261, 3.622, -8.021], [-3.77, 3.628, -7.996], [-6.294, 3.63, -7.99], [-5.027, 1.447, -7.988], [-0.002, 1.449, -7.972], [-2.506, 1.45, -7.973], [-1.254, 3.63, -6.426], [-3.779, 3.627, -6.41], [-6.289, 3.628, -6.404], [-5.03, 1.453, -6.404], [0.0, 1.451, -6.398], [-2.511, 1.448, -6.397], [0.001, 4.354, -5.912], [-6.286, 2.178, -5.906], [-1.256, 2.18, -5.903], [-5.034, 4.355, -5.905], [-2.513, 4.348, -5.911], [-3.774, 2.178, -5.902], [0.008, 4.359, -4.363], [-6.289, 2.18, -4.363], [-5.032, -0.003, -4.362], [-1.256, 2.178, -4.358], [-2.513, -0.003, -4.365], [-3.771, 2.176, -4.362], [-3.773, 0.723, -3.853], [-5.027, 2.906, -3.85], [-1.253, 0.722, -3.853], [-2.515, 2.906, -3.851], [-6.289, 0.726, -3.85], [-7.548, 2.905, -3.85], [-3.777, 0.727, -2.313], [-5.036, 2.907, -2.313], [-1.259, 0.727, -2.313], [-2.518, 2.907, -2.313], [-6.294, 0.727, -2.313], [-7.553, 2.907, -2.313], [-2.518, 1.454, -1.799], [-3.777, 3.634, -1.799], [0.0, 1.454, -1.799], [-1.259, 3.634, -1.799], [-5.036, 1.454, -1.799], [-6.294, 3.634, -1.799], [-2.518, 1.454, -0.257], [-3.777, 3.634, -0.257], [0.0, 1.454, -0.257], [-1.259, 3.634, -0.257], [-5.036, 1.454, -0.257], [-6.294, 3.634, -0.257], [-1.259, 2.18, 0.257], [-2.518, 4.361, 0.257], [-6.294, 2.18, 0.257], [0.0, 4.361, 0.257], [-3.777, 2.18, 0.257], [-5.036, 4.361, 0.257], [-1.259, 2.18, 1.799], [-2.518, 4.361, 1.799], [-6.294, 2.18, 1.799], [0.0, 4.361, 1.799], [-3.777, 2.18, 1.799], [-5.036, 4.361, 1.799], [0.0, 2.907, 2.313], [-1.259, 0.727, 2.313], [-5.036, 2.907, 2.313], [-6.294, 0.727, 2.313], [-2.518, 2.907, 2.313], [-3.777, 0.727, 2.313], [-0.001, 2.911, 3.85], [-1.263, 0.726, 3.848], [-5.034, 2.908, 3.854], [-6.293, 0.727, 3.852], [-2.518, 2.905, 3.851], [-3.777, 0.724, 3.853], [-5.034, 1.455, 4.365], [-3.773, 3.631, 4.37], [-2.519, 1.453, 4.366], [-6.297, 3.634, 4.367], [-1.26, 3.635, 4.367], [-0.002, 1.45, 4.363], [-3.776, 3.627, 5.913], [-5.037, 1.449, 5.908], [-2.519, 1.454, 5.909], [-6.295, 3.638, 5.912], [-1.264, 3.634, 5.912], [-7.55, 1.45, 5.91], [-1.255, 2.178, 6.406], [-6.296, 2.182, 6.406], [-3.781, 2.168, 6.412], [-5.03, -0.001, 6.416], [-2.524, 4.365, 6.418], [-0.005, 4.357, 6.432], [-1.257, 2.176, 7.98], [-6.298, 2.173, 7.978], [-3.779, 2.177, 7.99], [-5.034, -0.0, 7.996], [-2.52, 0.0, 8.0], [0.002, 0.007, 8.029], [-5.033, 2.91, 8.43], [-2.524, 2.909, 8.434], [-3.778, 0.716, 8.469], [-6.286, 0.727, 8.472], [-1.263, 0.729, 8.472], [-7.552, 2.897, 8.494], [-5.869, 2.138, 10.355], [-1.668, 2.142, 10.358], [-3.771, 0.029, 10.766], [-7.543, -0.013, 10.91], [-5.616, 0.008, 12.654], [-1.919, 0.01, 12.651], [-3.766, 2.203, 12.958], [-7.544, 2.182, 13.053], [-7.542, 0.012, 14.976], [-3.766, 0.013, 14.942], [-1.895, 2.197, 14.958], [-5.635, 2.199, 14.955], [-7.541, 2.194, 16.914], [-3.767, 2.194, 16.918], [-1.872, 0.014, 17.282], [-5.658, 0.014, 17.29], [-7.546, 0.014, 19.147], [-3.761, 0.014, 19.14], [-1.879, 2.195, 19.505], [-5.654, 2.196, 19.501], [-1.877, 0.022, 21.445], [-5.653, 0.023, 21.484], [-3.783, 2.226, 21.465], [-7.522, 2.228, 21.465]]}, "structure_relaxed_in_r2scan": {"lattice_angstrom": [[0.0, 4.361, 0.0], [-7.553, 0.0, 0.0], [-0.632, 0.604, 36.389]], "species": ["Zr", "Zr", "Ga", "Ga", "Ga", "Ga", "Zr", "Zr", "C", "C", "C", "C", "C", "C", "C", "C", "C", "C", "C", "C", "C", "C", "C", "C", "C", "C", "C", "C", "C", "C", "C", "C", "C", "C", "C", "C", "C", "C", "C", "C", "C", "C", "C", "C", "C", "C", "C", "C", "C", "C", "C", "C", "C", "C", "C", "C", "C", "C", "C", "C", "C", "C", "C", "C", "C", "C", "C", "C", "C", "C", "C", "C", "C", "C", "C", "C", "C", "C", "C", "C", "C", "C", "C", "C", "C", "C", "C", "C", "C", "C", "C", "C", "C", "C", "C", "C", "C", "C", "C", "C", "C", "C", "C", "C", "C", "C", "C", "C", "C", "C", "C", "C", "C", "C", "C", "C", "Zr", "Zr", "Ga", "Ga", "Ga", "Ga", "Zr", "Zr", "Ga", "Ga", "Ga", "Ga", "Zr", "Zr", "Ga", "Ga", "Ga", "Ga", "Zr", "Zr", "Ga", "Ga", "Ga", "Ga"], "cartesian_positions_angstrom": [[-1.259, 1.572, -13.026], [-5.034, 1.573, -12.991], [-6.866, 3.772, -12.567], [-3.202, 3.772, -12.566], [-1.257, 3.799, -10.87], [-5.037, 3.908, -10.58], [-7.071, 1.646, -10.354], [-3.0, 1.645, -10.353], [-1.26, 0.737, -8.496], [-2.517, 2.914, -8.462], [0.001, 2.918, -8.463], [-5.037, 2.905, -8.498], [-6.284, 0.71, -8.45], [-3.793, 0.709, -8.448], [-1.258, 3.636, -8.033], [-3.775, 3.63, -8.001], [-6.295, 3.633, -7.999], [-5.039, 1.448, -7.996], [-0.005, 1.458, -7.988], [-2.518, 1.454, -7.985], [-1.263, 3.635, -6.433], [-3.774, 3.633, -6.423], [-6.297, 3.636, -6.42], [-5.039, 1.45, -6.42], [0.001, 1.452, -6.412], [-2.52, 1.456, -6.407], [-0.009, 4.362, -5.921], [-6.295, 2.181, -5.917], [-1.257, 2.181, -5.921], [-5.034, 4.357, -5.914], [-2.515, 4.365, -5.919], [-3.784, 2.179, -5.914], [-0.002, 4.364, -4.372], [-6.296, 2.178, -4.37], [-5.033, 0.003, -4.368], [-1.259, 2.183, -4.37], [-2.518, 0.001, -4.37], [-3.777, 2.179, -4.368], [-3.774, 0.73, -3.852], [-5.037, 2.907, -3.859], [-1.26, 0.732, -3.857], [-2.519, 2.906, -3.86], [-6.295, 0.728, -3.853], [-7.553, 2.908, -3.86], [-3.777, 0.727, -2.313], [-5.036, 2.907, -2.313], [-1.259, 0.727, -2.313], [-2.518, 2.907, -2.313], [-6.294, 0.727, -2.313], [-7.553, 2.907, -2.313], [-2.518, 1.454, -1.799], [-3.777, 3.634, -1.799], [0.0, 1.454, -1.799], [-1.259, 3.634, -1.799], [-5.036, 1.454, -1.799], [-6.294, 3.634, -1.799], [-2.518, 1.454, -0.257], [-3.777, 3.634, -0.257], [0.0, 1.454, -0.257], [-1.259, 3.634, -0.257], [-5.036, 1.454, -0.257], [-6.294, 3.634, -0.257], [-1.259, 2.18, 0.257], [-2.518, 4.361, 0.257], [-6.294, 2.18, 0.257], [0.0, 4.361, 0.257], [-3.777, 2.18, 0.257], [-5.036, 4.361, 0.257], [-1.259, 2.18, 1.799], [-2.518, 4.361, 1.799], [-6.294, 2.18, 1.799], [0.0, 4.361, 1.799], [-3.777, 2.18, 1.799], [-5.036, 4.361, 1.799], [0.0, 2.907, 2.313], [-1.259, 0.727, 2.313], [-5.036, 2.907, 2.313], [-6.294, 0.727, 2.313], [-2.518, 2.907, 2.313], [-3.777, 0.727, 2.313], [-0.0, 2.905, 3.859], [-1.26, 0.726, 3.859], [-5.036, 2.906, 3.855], [-6.294, 0.728, 3.859], [-2.516, 2.907, 3.856], [-3.774, 0.727, 3.86], [-5.035, 1.456, 4.368], [-3.776, 3.632, 4.369], [-2.515, 1.458, 4.371], [-6.296, 3.634, 4.369], [-1.257, 3.634, 4.371], [-0.001, 1.453, 4.369], [-3.777, 3.64, 5.915], [-5.031, 1.459, 5.912], [-2.514, 1.458, 5.916], [-6.292, 3.639, 5.918], [-1.258, 3.643, 5.922], [-7.557, 1.453, 5.921], [-1.258, 2.192, 6.412], [-6.293, 2.184, 6.405], [-3.773, 2.186, 6.42], [-5.034, 0.01, 6.421], [-2.522, 4.368, 6.421], [0.006, 4.361, 6.434], [-1.253, 2.186, 7.988], [-6.296, 2.186, 7.984], [-3.775, 2.193, 7.999], [-5.038, 0.01, 7.998], [-2.515, 0.012, 7.997], [-0.0, 0.006, 8.035], [-5.022, 2.933, 8.448], [-2.528, 2.935, 8.447], [-3.776, 0.732, 8.494], [-6.293, 0.727, 8.463], [-1.26, 0.727, 8.464], [-7.551, 2.906, 8.497], [-5.814, 2.01, 10.354], [-1.732, 2.014, 10.355], [-3.774, -0.254, 10.578], [-7.552, -0.136, 10.886], [-5.602, -0.093, 12.572], [-1.947, -0.092, 12.571], [-3.774, 2.109, 12.996], [-7.55, 2.109, 13.033], [-7.547, -0.08, 14.986], [-3.775, -0.07, 14.951], [-1.888, 2.086, 14.954], [-5.661, 2.078, 14.956], [-7.554, 2.126, 16.922], [-3.773, 2.133, 16.912], [-1.884, -0.046, 17.259], [-5.666, -0.045, 17.265], [-7.556, -0.004, 19.136], [-3.774, -0.007, 19.13], [-1.886, 2.182, 19.475], [-5.667, 2.176, 19.484], [-1.892, 0.018, 21.411], [-5.665, 0.007, 21.443], [-3.779, 2.22, 21.44], [-7.553, 2.212, 21.442]]}}], "notes_on_the_results": {"notes": ["the search could add or remove atoms at the chemical potentials given, as if from a reservoir, and the interface energy includes what that gained; had the two crystals been their only source, with pure elements left over, the same cells would give 3.49 J/m², or less if those elements reacted in turn"]}, "run_times": ["structure search with the learned potential PET-MAD (140 atoms): 877 s on 16 vCPUs (AMD EPYC).", "r²SCAN relaxation in our DFT code (140 atoms): 144 s on 16 vCPUs (AMD EPYC).", "r²SCAN single point in our DFT code (140 atoms): 156 s on 16 vCPUs (AMD EPYC)."]}